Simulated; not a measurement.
{"title": "Co-reactant's ligand exchange, on AlN(10-10), with one NH₂ on each top Al and one H on each top N: first AlEt₃ monomer binds at N–H and loses Et as C₂H₆; and in this step N₂H₄ replaces the grafted group's Et with NHNH₂, releasing C₂H₆", "sort": "co-reactant's ligand exchange", "process": "Steps of this sort occur in a co-reactant's half-cycle of atomic layer deposition. These molecules and this surface are one of many combinations that were calculated for comparison, and need not be a working process.", "equation": "N–AlEt₂* + N₂H₄ → N–AlEt(NHNH₂)* + C₂H₆", "notation": "A star marks what is bound to the surface. The atoms before a grafted atom count the surface's hydrogens that its ligands have taken, and it may be bonded to more. Et is ethyl.", "surface": "AlN(10-10), with one NH₂ on each top Al and one H on each top N, carrying the product of N–H* + AlEt₃ → N–AlEt₂* + C₂H₆. Its Al atom is bonded to one N and one NH₂ of the face's own", "molecules": ["AlEt₃, triethylaluminium", "N₂H₄, hydrazine", "C₂H₆, ethane"], "series": [{"series": "on several surfaces: first AlEt₃ monomer binds at X–H and loses Et as C₂H₆; and in this step N₂H₄ replaces the grafted group's Et with NHNH₂, releasing C₂H₆", "what_changes": "the surface", "here": "AlN(10-10), with one NH₂ on each top Al and one H on each top N"}, {"series": "on AlN(10-10), with one NH₂ on each top Al and one H on each top N: first AlL₃ binds at N–H and loses L as HL; and in this step N₂H₄ replaces the grafted group's L with NHNH₂, releasing HL", "what_changes": "the ligand L", "here": "Et"}, {"series": "on AlN(10-10), with one NH₂ on each top Al and one H on each top N: first AlEt₃ monomer binds at N–H and loses Et as C₂H₆; and in this step HY replaces the grafted group's Et with Y, releasing C₂H₆", "what_changes": "the molecule HY", "here": "N₂H₄"}], "method": {"slab": "The slab was cut from the bulk crystal, with 4 bilayers and the same ending on its back. That and the lowest 2 bilayers are held. The best arrangements from annealing with the learned potential PET-MAD-S were at most 0.01 eV lower in DFT. The cell has r²SCAN+rVV10's own lattice constants. For this record DFT relaxed all but the 72 held atoms of the slab's 158 (Al₄₉C₄H₄₅N₆₀), in a periodic cell of 10.56 by 9.95 Å at 118° (0.93 nm²) that is 32.5 Å high.", "dft": "Plane-wave PAW DFT in our DFT code, with a cutoff of 510 eV (around which the plane waves fade out), the Γ point alone, Gaussian smearing of 0.01 eV and a dipole correction. Each gas is one molecule in a box, at the same cutoff. Structures were converged on r²SCAN+rVV10's own forces, to 0.03 eV/Å unless a doubt says otherwise, by our optimiser, in which a learned potential only chooses the next point. Each energy is then a single point with a search for lower electronic states, magnetic ones included. The values in HSE06-D3(BJ), rev-vdW-DF2, RPBE and ωB97M-V are such single points on r²SCAN+rVV10's structures, and not those methods' own minima or saddles. RPBE has no dispersion term, so can put a state that dispersion binds, as it does a large adsorbed molecule, far too high.", "search": "Paths were searched with the potential PET-MAD (PET-MAD-S 1.6, learned from r²SCAN without spin), with D3(BJ) added. From 8 choices of reacting atoms it relaxed 280 poses with the bonds half made, tried to climb from 33 of them to saddles, and drove the bonds from 20 other starts, and found 36 paths, repeats included. The choices were of these sorts: at the grafted Al, with the molecule's hydrogen going straight to the Et; at the grafted Al, with the molecule's proton passed on by an NH₂ bonded to one Al; at the grafted Al, with the molecule's proton passed on by an NH₂ bonded to two Al. A second learned potential made 177 further searches for saddles and relaxed 200 poses of the adsorbed gas. The path that is given began as the second potential's proposal. 6 of the lowest paths were then tried in DFT. The record gives one that runs downhill from the gas if there is one, and otherwise the lowest, preferring those without side reactions. Each saddle has a negative curvature in DFT, and was followed down on both sides. A lower path, or another reaction altogether, may exist. Any barrier between the gas and the path's start wasn't searched for in DFT.", "zero_point_terms": "They are harmonic, from the vibrations of 12 atoms at and around the reacting bonds, with all the others held. Each is for r²SCAN+rVV10's own states, and needn't suit a method whose value is between others. None is given for a value whose free molecule isn't wholly among those atoms.", "warnings": "The optimiser's points go through the program's interface for dynamics, which can warn of a trajectory's energy whenever the search jumps to an unrelated structure. A real change of electronic state at a given structure shows against its single point, and is then listed as a doubt."}, "known_errors": ["This sort of step missed our check against measurements. Against 4 measured apparent activation energies, of silanes with silica's OH and of water with Al–CH₃, with zero-point terms added, r²SCAN+rVV10 was off by 0.27 eV on average (31% of their mean size), and too low in 2. On the same structures the error was 0.26 eV (30%) in HSE06-D3(BJ), 0.28 eV (33%) in rev-vdW-DF2, 0.48 eV (56%) in RPBE. Of 5 differences over 0.3 eV between those cases, r²SCAN+rVV10 had the right sign in 3, and was off by 0.45 eV (55%) on average. One reference was measured in supercritical CO₂, and one is our slope through two measured rates. No barrier of a metal precursor, or on a nitride, was checked. As a rough test of energies, one molecule's ligand exchanges in r²SCAN+rVV10 released this share of a whole cycle's measured heat, which includes the film's condensation: 72% for Al₂O₃.", "In 97 random steps of this kind, searched with one potential, a second search with twice the tries found a path more than 0.1 eV lower, or one with no barrier, in 16, where barriers averaged 0.9 eV. Three slower ones hadn't ended, and neither search can find a mechanism that wasn't among its routes.", "On our structures, mostly of non-metals, VASP's single points repeated 133 of r²SCAN+rVV10's barriers to 0.008 eV on average (1% of their mean size), and 159 reaction energies to 0.012 eV (1%). A finer k-mesh moved such values by under 0.01 eV on average (under 1%), and by 0.17 eV at most.", "Energies are electronic ones, extrapolated to no smearing, with no zero-point, thermal or entropy terms and no spin–orbit coupling. They hold for this slab and coverage, and the slab's size wasn't varied for this case."], "reacting_bonds": {"site_and_mechanism": "at the grafted Al, with the molecule's hydrogen going straight to the Et", "bonds_to_form": ["H161–C153", "Al144–N159"], "bonds_to_break": ["N159–H161", "Al144–C153"]}, "outcome": "One saddle was found on the path.", "values": [{"quantity": "barrier", "definition": "The energy of the saddle less that of the adsorbed complex. The path itself starts 0.34 eV above the latter, and no barrier between those two was calculated.", "eV": {"r²SCAN+rVV10": 1.38, "HSE06-D3(BJ)": 1.49, "rev-vdW-DF2": 1.3, "RPBE": 0.9, "ωB97M-V": 1.65}, "agreement": "The slab's 4 methods with dispersion span 0.35 eV, or 25% of r²SCAN+rVV10's value.", "zero_point_term_to_add_eV": {"r²SCAN+rVV10": -0.12}}, {"quantity": "saddle's energy from the gas", "definition": "The energy of the saddle less that of the reactants apart. It's negative where the saddle lies below the gas's level.", "eV": {"r²SCAN+rVV10": 0.84, "HSE06-D3(BJ)": 0.96, "rev-vdW-DF2": 0.81, "RPBE": 0.91, "ωB97M-V": 1.12}, "agreement": "The slab's 4 methods with dispersion agree on the sign, and span 0.31 eV, or 37% of r²SCAN+rVV10's value. RPBE, without dispersion, has the same sign as r²SCAN+rVV10."}, {"quantity": "reverse barrier", "definition": "The energy of the saddle less that of the path's end.", "eV": {"r²SCAN+rVV10": 2.0, "HSE06-D3(BJ)": 2.03, "rev-vdW-DF2": 1.97, "RPBE": 2.16, "ωB97M-V": 2.18}, "agreement": "The slab's 4 methods with dispersion span 0.21 eV, or 11% of r²SCAN+rVV10's value.", "zero_point_term_to_add_eV": {"r²SCAN+rVV10": -0.12}}, {"quantity": "adsorption energy", "definition": "The energy of the adsorbed complex less that of the reactants apart. It's negative where the gas binds, before it reacts. Only places near the reacting sites were searched.", "eV": {"r²SCAN+rVV10": -0.54, "HSE06-D3(BJ)": -0.53, "rev-vdW-DF2": -0.49, "RPBE": 0.01, "ωB97M-V": -0.53}, "agreement": "The slab's 4 methods with dispersion agree on the sign, and span 0.05 eV, or 9% of r²SCAN+rVV10's value."}, {"quantity": "reaction energy", "definition": "The energy of the products apart less that of the reactants apart. It's negative where the step releases energy. The surface after was relaxed from this path's end, and may not be in its lowest form.", "eV": {"r²SCAN+rVV10": -0.98, "HSE06-D3(BJ)": -0.89, "rev-vdW-DF2": -1.01, "RPBE": -1.35, "ωB97M-V": -0.86}, "agreement": "The slab's 4 methods with dispersion agree on the sign, and span 0.15 eV, or 15% of r²SCAN+rVV10's value. RPBE, without dispersion, has the same sign as r²SCAN+rVV10."}, {"quantity": "reaction energy to the lowest product found", "definition": "The same equation's energy, to the lowest product of a separate search over sites and conformers, which a learned potential proposed and DFT relaxed. No path to that product was calculated. This case's series take this value. Its route or site, before it relaxed: at the grafted Al, with the molecule's proton passed on by an NH₂ bonded to one Al. In it N106 is bonded to H161, H108 and Al88; Al144 is bonded to N159, N94, N103 and C146; N159 is bonded to H162, N160 and Al144; H161 is bonded to N106. It's the lower of the two in r²SCAN+rVV10, but in RPBE the product of the plain reaction energy lies lower.", "eV": {"r²SCAN+rVV10": -1.3, "HSE06-D3(BJ)": -1.23, "rev-vdW-DF2": -1.25, "RPBE": -1.24, "ωB97M-V": -1.23}, "agreement": "The slab's 4 methods with dispersion agree on the sign, and span 0.07 eV, or 5% of r²SCAN+rVV10's value. RPBE, without dispersion, has the same sign as r²SCAN+rVV10."}, {"quantity": "reaction energy before anything leaves", "definition": "The energy of the path's end less that of the reactants apart.", "eV": {"r²SCAN+rVV10": -1.16, "HSE06-D3(BJ)": -1.07, "rev-vdW-DF2": -1.16, "RPBE": -1.25, "ωB97M-V": -1.06}, "agreement": "The slab's 4 methods with dispersion agree on the sign, and span 0.10 eV, or 9% of r²SCAN+rVV10's value. RPBE, without dispersion, has the same sign as r²SCAN+rVV10."}, {"quantity": "desorption energy of what leaves", "definition": "The energy of the products apart less that of the path's end. It includes the surface's relaxation afterwards, and no barrier to it was searched for.", "eV": {"r²SCAN+rVV10": 0.18, "HSE06-D3(BJ)": 0.18, "rev-vdW-DF2": 0.15, "RPBE": -0.1, "ωB97M-V": 0.19}, "agreement": "The slab's 4 methods with dispersion agree on the sign, and span 0.04 eV, or 22% of r²SCAN+rVV10's value. RPBE, without dispersion, has the opposite sign to r²SCAN+rVV10."}], "rate_constants": {"about": "log₁₀ of rates in s⁻¹ over one saddle at one site, by harmonic transition-state theory. Each takes its method's energies, and r²SCAN+rVV10's quantum vibrations of the atoms that the zero-point terms cover, with those under 50 cm⁻¹ raised to that. The spread is that of the methods with dispersion. It isn't the whole error, since tunnelling, other paths, anharmonic motion and the other atoms' entropy are left out. None is given where a barrier is too low for the theory, or from a molecule that the method binds by under 3kT. They haven't been checked against measurements, and aren't rates of growth or etching.", "tables": [{"of": "From the adsorbed complex over the saddle. The molecule can desorb instead, so this doesn't rank gases by how readily they react.", "rates": [{"celsius": 100, "log10_per_second": {"r²SCAN+rVV10": -4.7, "HSE06-D3(BJ)": -6.2, "rev-vdW-DF2": -3.6, "RPBE": null, "ωB97M-V": -8.4}, "spread_in_decades": 4.8}, {"celsius": 200, "log10_per_second": {"r²SCAN+rVV10": -1.1, "HSE06-D3(BJ)": -2.3, "rev-vdW-DF2": -0.3, "RPBE": null, "ωB97M-V": -4.0}, "spread_in_decades": 3.7}, {"celsius": 300, "log10_per_second": {"r²SCAN+rVV10": 1.2, "HSE06-D3(BJ)": 0.3, "rev-vdW-DF2": 2.0, "RPBE": null, "ωB97M-V": -1.1}, "spread_in_decades": 3.1}, {"celsius": 400, "log10_per_second": {"r²SCAN+rVV10": 2.9, "HSE06-D3(BJ)": 2.1, "rev-vdW-DF2": 3.5, "RPBE": null, "ωB97M-V": 0.9}, "spread_in_decades": 2.6}]}, {"of": "Backwards from the path's end over the saddle. The molecule can desorb instead, so this doesn't rank gases by how readily they react.", "rates": [{"celsius": 100, "log10_per_second": {"r²SCAN+rVV10": -12.9, "HSE06-D3(BJ)": -13.4, "rev-vdW-DF2": -12.5, "RPBE": null, "ωB97M-V": -15.3}, "spread_in_decades": 2.8}, {"celsius": 200, "log10_per_second": {"r²SCAN+rVV10": -7.5, "HSE06-D3(BJ)": -7.9, "rev-vdW-DF2": -7.2, "RPBE": null, "ωB97M-V": -9.4}, "spread_in_decades": 2.2}, {"celsius": 300, "log10_per_second": {"r²SCAN+rVV10": -4.0, "HSE06-D3(BJ)": -4.3, "rev-vdW-DF2": null, "RPBE": null, "ωB97M-V": -5.6}}, {"celsius": 400, "log10_per_second": {"r²SCAN+rVV10": -1.5, "HSE06-D3(BJ)": -1.8, "rev-vdW-DF2": null, "RPBE": null, "ωB97M-V": -2.9}}]}]}, "states": {"about": "All of these are r²SCAN+rVV10's, unless a key names another method. An atom's number is its place in the cell, and a bonded neighbour is any atom within about 1.3 times the sum of the covalent radii, which at a saddle can be a mere contact. Energies count from the surface before the step, with any arriving gas far away. An imaginary wavenumber is from DFT's curvature along a direction that the optimiser's model gave, so its size is a lower limit. Stiff vibrations are the harmonic ones above 1300 cm⁻¹, of the atoms around the reacting bonds alone. A slab's gap and edges are those of the whole thin slab at its k-points, surface states and underside included, so they aren't the material's own. Where a molecule has no bound empty level, its LUMO is a state of its box. The dipole is the whole cell's, and is positive where its positive end is on top.", "in_order": [{"state": "the surface before the step", "is": "a minimum", "lengths_Å": {"Al144–C153": 2.02}, "stiff_vibrations_per_cm": [1444, 2953, 3010], "bonded_neighbours_Å": {"Al144": "N94 1.96, N103 1.96, C146 2.01, C153 2.02", "C153": "H158 1.10, H157 1.10, C152 1.54, Al144 2.02"}, "bader_charges_e": {"Al144": 2.42, "C153": -0.62}, "gap_eV": {"r²SCAN+rVV10": 4.19, "HSE06-D3(BJ)": 4.94}, "band_edges_from_the_vacuum_eV": {"r²SCAN+rVV10": {"highest_filled": -5.56, "lowest_empty": -1.38}, "HSE06-D3(BJ)": {"highest_filled": -6.2, "lowest_empty": -1.27}}, "dipole_e_Å": -0.15}, {"state": "the arriving gas", "is": "a molecule of N₂H₄", "lengths_Å": {"N159–H161": 1.02}, "stiff_vibrations_per_cm": [1328, 1676, 3446, 3549], "bonded_neighbours_Å": {"N159": "H162 1.01, H161 1.02, N160 1.43", "H161": "N159 1.02"}, "bader_charges_e": {"N159": -0.69, "H161": 0.33}, "homo_lumo_gap_eV": {"r²SCAN+rVV10": 5.77, "HSE06-D3(BJ)": 6.32}}, {"state": "the adsorbed complex", "is": "a minimum off the path, the lowest that was found with the gas whole, which may lie at another site", "energy_eV": -0.54, "lengths_Å": {"N159–H161": 1.02, "H163–N100": 2.06, "N160–H99": 2.11}, "stiff_vibrations_per_cm": [1322, 1456, 1666, 2955, 2993, 3423, 3518], "bonded_neighbours_Å": {"H99": "N97 1.02", "N100": "H102 1.01, H101 1.02, Al86 1.83", "N159": "H162 1.01, H161 1.02, N160 1.44", "N160": "H164 1.02, H163 1.02, N159 1.44", "H161": "N159 1.02", "H163": "N160 1.02"}, "bader_charges_e": {"H99": 0.41, "N100": -1.55, "N159": -0.7, "N160": -0.74, "H161": 0.34, "H163": 0.41, "sum over the atoms from the gas": 0.0}, "gap_eV": {"r²SCAN+rVV10": 4.15, "HSE06-D3(BJ)": 4.92}, "dipole_e_Å": 0.03}, {"state": "the path's start", "is": "a minimum", "energy_eV": -0.2, "lengths_Å": {"H161–C153": 2.76, "Al144–N159": 2.21, "N159–H161": 1.02, "Al144–C153": 2.03}, "other_bonds_since_the_reactants": "N109–Al144 formed, and N94–Al144 parted"}, {"state": "the saddle", "is": "a saddle", "energy_eV": 0.84, "lengths_Å": {"H161–C153": 1.57, "Al144–N159": 1.96, "N159–H161": 1.18, "Al144–C153": 2.34}, "angles_deg": {"N159–H161–C153": 150, "Al144–C153–H161": 55, "H161–N159–Al144": 71, "C153–Al144–N159": 76}, "imaginary_wavenumber_per_cm": 1065, "stiff_vibrations_per_cm": [1337, 1435, 1618, 1966, 2947, 2992, 3402], "bonded_neighbours_Å": {"Al144": "N103 1.91, N159 1.96, N109 2.05, H161 1.92, C146 1.99, C153 2.34", "C153": "H158 1.10, H157 1.10, C152 1.53, Al144 2.34", "N159": "H162 1.02, H161 1.18, N160 1.46, Al144 1.96", "H161": "N159 1.18, Al144 1.92"}, "bader_charges_e": {"Al144": 2.47, "C153": -0.46, "N159": -1.03, "H161": 0.41}, "gap_eV": {"r²SCAN+rVV10": 3.44, "HSE06-D3(BJ)": 4.13}, "dipole_e_Å": -0.09, "other_bonds_since_the_reactants": "N109–Al144 formed, and N94–Al144 parted"}, {"state": "the path's end", "is": "a minimum", "energy_eV": -1.16, "lengths_Å": {"H161–C153": 1.09, "Al144–N159": 1.84, "N159–H161": 2.97, "Al144–C153": 3.77}, "stiff_vibrations_per_cm": [1381, 1398, 1493, 1498, 3021, 3075, 3082, 3484], "bonded_neighbours_Å": {"Al144": "N159 1.84, N103 1.90, N109 1.94, C146 1.98", "C153": "H157 1.09, H158 1.09, H161 1.09, C152 1.52", "N159": "H162 1.01, N160 1.45, Al144 1.84", "H161": "C153 1.09"}, "bader_charges_e": {"Al144": 2.47, "C153": 0.05, "N159": -1.12, "H161": -0.03}, "gap_eV": {"r²SCAN+rVV10": 3.84, "HSE06-D3(BJ)": 4.54}, "dipole_e_Å": 0.14, "other_bonds_since_the_reactants": "N109–Al144 formed, and N94–Al144 parted"}, {"state": "the surface after the step", "is": "a minimum", "lengths_Å": {"Al144–N159": 1.83}, "stiff_vibrations_per_cm": [1388, 3492], "bonded_neighbours_Å": {"Al144": "N159 1.83, N103 1.90, N109 1.94, C146 1.98", "N159": "H162 1.01, N160 1.44, Al144 1.83"}, "bader_charges_e": {"Al144": 2.47, "N159": -1.13}, "gap_eV": {"r²SCAN+rVV10": 3.85, "HSE06-D3(BJ)": 4.59}, "band_edges_from_the_vacuum_eV": {"r²SCAN+rVV10": {"highest_filled": -4.94, "lowest_empty": -1.09}, "HSE06-D3(BJ)": {"highest_filled": -5.57, "lowest_empty": -0.98}}, "dipole_e_Å": 0.11, "other_bonds_since_the_reactants": "N109–Al144 formed, and N94–Al144 parted"}, {"state": "the leaving gas", "is": "a molecule of C₂H₆", "lengths_Å": {"H161–C153": 1.09}, "stiff_vibrations_per_cm": [1408, 1503, 1503, 3033, 3093, 3095], "bonded_neighbours_Å": {"C153": "H161 1.09, H157 1.09, H158 1.09, C152 1.52", "H161": "C153 1.09"}, "bader_charges_e": {"C153": 0.06, "H161": -0.02}, "homo_lumo_gap_eV": {"r²SCAN+rVV10": 8.37, "HSE06-D3(BJ)": 8.77}}]}, "structures": {"about": "Positions in Å of the reacting groups and the atoms that hold them, with the vacuum along +z. The slab is periodic in its plane, so two bonded atoms may be printed a cell apart. The minima and saddles are r²SCAN+rVV10's.", "the path's start": "N103 1.04 8.29 19.30; N109 3.33 9.91 19.33; Al144 1.75 9.65 20.59; C146 2.69 8.63 22.04; C152 -0.48 11.09 22.26; C153 -0.15 10.08 21.17; H154 -1.52 11.03 22.61; H155 0.15 10.96 23.15; H156 -0.35 12.13 21.92; H157 -0.84 10.25 20.33; H158 -0.43 9.08 21.55; N159 2.29 11.71 21.17; N160 3.69 11.98 21.38; H161 1.75 11.88 22.02; H162 1.96 12.41 20.48; H163 4.03 11.26 22.02; H164 3.81 12.87 21.86", "the saddle": "N103 1.02 8.17 19.25; N109 3.46 9.88 19.34; Al144 1.99 9.16 20.57; C146 3.18 8.23 21.88; C152 0.02 9.32 23.50; C153 0.16 8.94 22.02; H154 -0.75 8.74 24.03; H155 0.96 9.17 24.04; H156 -0.25 10.38 23.62; H157 -0.80 9.09 21.51; H158 0.36 7.86 21.96; N159 1.40 11.00 20.89; N160 2.41 12.03 21.11; H161 0.90 10.28 21.69; H162 0.58 11.38 20.42; H163 2.35 12.31 22.09; H164 2.11 12.84 20.56", "the path's end": "N103 0.99 8.15 19.25; N109 3.56 9.89 19.32; Al144 2.14 9.14 20.40; C146 2.99 8.02 21.80; C152 -0.23 7.63 24.11; C153 -0.54 7.70 22.62; H154 -0.64 6.73 24.57; H155 0.85 7.63 24.29; H156 -0.65 8.49 24.64; H157 -1.62 7.66 22.44; H158 -0.08 6.86 22.09; N159 1.31 10.74 20.71; N160 2.24 11.80 21.04; H161 -0.16 8.62 22.18; H162 0.39 10.92 21.11; H163 2.30 11.93 22.04; H164 1.93 12.67 20.60"}, "run_times": ["search for the lowest product with the learned potential PET-MAD and D3(BJ), 2 runs (164 to 166 atoms): 672 to 977 s each on 16 vCPUs (AMD EPYC).", "first guesses at the step's saddles with the learned potential PET-MAD and D3(BJ), 2 runs (164 to 166 atoms): 471 to 649 s each on 16 vCPUs (Intel Xeon).", "relaxations with a learned potential, and not DFT, 3 runs (156 to 164 atoms): 26 to 84 s each on one shared H100.", "checks of the proposed structures with the learned potential PET-MAD and D3(BJ), 3 runs (164 to 166 atoms): 45 to 1,190 s each on 8 vCPUs (AMD EPYC, Intel Xeon).", "r²SCAN+rVV10 relaxation in our DFT code, with the learned potential PET-MAD choosing the steps, 17 runs (144 to 164 atoms): 33 to 103 s each on 16 vCPUs (AMD EPYC, Intel Xeon).", "r²SCAN+rVV10 single point in our DFT code, with a search for lower electronic states, 20 runs (144 to 164 atoms): 32 to 124 s each on 16 vCPUs (AMD EPYC, Intel Xeon, Intel Xeon 6975P-C).", "r²SCAN+rVV10 relaxation of a molecule in our DFT code, with the learned potential PET-MAD choosing the steps, 4 runs (6 to 22 atoms): 12 to 67 s each on 8 vCPUs (AMD EPYC, Intel Xeon).", "r²SCAN+rVV10 single point of a molecule in our DFT code, with a search for lower electronic states, 4 runs (6 to 22 atoms): 12 to 56 s each on 8 vCPUs (AMD EPYC, Intel Xeon).", "search for the step's paths with the learned potential PET-MAD and D3(BJ) (164 atoms): 7,681 s on 16 vCPUs (Intel Xeon).", "searches for saddles and their ends with a learned potential, and not DFT, 3 runs (164 atoms): 50 to 649 s each on one shared H100.", "turning groups about their bonds, with no energies: 5 s on 4 vCPUs (Intel Xeon).", "r²SCAN+rVV10 search for saddles and their ends in our DFT code, with the learned potential PET-MAD choosing the steps (164 atoms): 1,384 s on 16 vCPUs (AMD EPYC).", "rev-vdW-DF2 single point in our DFT code, with a search for lower electronic states, 2 runs (156 to 158 atoms): 45 to 57 s each on 16 vCPUs (AMD EPYC).", "RPBE single point in our DFT code, with a search for lower electronic states, 2 runs (156 to 158 atoms): 27 to 103 s each on 16 vCPUs (AMD EPYC, Intel Xeon).", "HSE06-D3(BJ) single point in our DFT code, with a search for lower electronic states (156 atoms): 236 s on 16 vCPUs (Intel Xeon).", "ωB97M-V single point in our DFT code, with a search for lower electronic states (156 atoms): 837 s on 16 vCPUs (Intel Xeon 6975P-C).", "rev-vdW-DF2 single point of a molecule in our DFT code, with a search for lower electronic states, 2 runs (6 to 8 atoms): 9 to 19 s each on 8 vCPUs (AMD EPYC).", "RPBE single point of a molecule in our DFT code, with a search for lower electronic states, 2 runs (6 to 8 atoms): 5 to 13 s each on 8 vCPUs (AMD EPYC).", "HSE06-D3(BJ) single point of a molecule in our DFT code, with a search for lower electronic states, 2 runs (6 to 8 atoms): 11 to 18 s each on 8 vCPUs (AMD EPYC).", "ωB97M-V single point of a molecule in our DFT code, with a search for lower electronic states, 2 runs (6 to 8 atoms): 32 to 55 s each on 8 vCPUs (AMD EPYC).", "HSE06-D3(BJ) single point in our DFT code, with a search for lower electronic states (158 atoms): 18 s on one H200.", "ωB97M-V single point in our DFT code, with a search for lower electronic states (158 atoms): 25 s on one H200.", "rev-vdW-DF2 single points on 4 structures in our DFT code, with a search for lower electronic states (164 atoms): 155 s on 16 vCPUs (AMD EPYC).", "RPBE single points on 4 structures in our DFT code, with a search for lower electronic states (164 atoms): 130 s on 16 vCPUs (Intel Xeon).", "HSE06-D3(BJ) single points on 4 structures in our DFT code, with a search for lower electronic states (164 atoms): 676 s on 16 vCPUs (Intel Xeon).", "ωB97M-V single points on 4 structures in our DFT code, with a search for lower electronic states (164 atoms): 2,776 s on 16 vCPUs (Intel Xeon).", "r²SCAN+rVV10 force constants by finite differences in our DFT code, 5 runs (156 to 164 atoms): 309 to 545 s each on 16 vCPUs (AMD EPYC, Intel Xeon 6975P-C).", "r²SCAN+rVV10 force constants by finite differences in our DFT code, 2 runs (6 to 8 atoms): 62 to 100 s each on 8 vCPUs (AMD EPYC)."]}